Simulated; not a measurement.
{"material": "amorphous Y₀.₇Zr₀.₃O₁.₄₁N₀.₁₆ on Si", "family": "amorphous insulators on silicon, germanium and other cubic channels", "design": {"channel": "Si", "host": "Y", "guest": "Zr", "share": 0.3, "nitrogen": 0.1}, "what": "one periodic stack of amorphous Y₀.₇Zr₀.₃O₁.₄₁N₀.₁₆ and Si(001), with two interfaces", "formula": "Y30Zr13N8O75Si88", "method": "A stack is periodic, with two abrupt interfaces on Si(001), and has no native oxide, interlayer, hydrogen or fixed charge. The insulator has just enough extra anions to take the electrons of the faces' cut bonds. The insulator was melted and quenched between the faces by the learned potential PET-MAD, with every mass set to 25 u, under restraints that keep the channel whole, its back bonds free of anions, the anions apart and the film unpolarised. Then r²SCAN relaxed it for up to about eight steps at one k-point, with the channel's inner planes held, and lined up the two sides by the potentials at their atoms. The insulator's edges are medians over 6 cells of the glass alone, which PET-MAD quenched and r²SCAN relaxed. They are from PBE0 with 1/ε∞ of exact exchange, in one snapshot of PET-MAD's zero-point and 300 K vibrations. The channel's edges are HSE06's at r²SCAN's lattice, with the valence edge raised as spin–orbit coupling raises r²SCAN's. The code is our DFT code, but for the channel's lattice and spin–orbit shift and the glass's ε∞, which are VASP's.", "check_against_measurements": {"summary": "This method failed its check, against internal photoemission from one group on 12 channels and photoemission from seven groups on silicon. Between channels, a change in the insulator's conduction edge over the channel's valence edge was 0.68 eV off (root mean square), where 0.5 was allowed and predicting no change gives 0.70. A change of insulator was 0.69 eV off for electrons, against 0.64, and 0.87 for holes, against 0.92. Without silica, both were about twice as far off as predicting no change. Against internal photoemission, the conduction edges of insulators other than silica lay 0.5 eV too low on silicon, on average, and 0.5 eV too high on germanium. Barriers for holes were 0.7 eV too high on average, and Al₂O₃'s and HfO₂'s on silicon 0.9 to 2.3 eV too high. Nine of the alloy channels weren't compared, SiGe among them. The channel's gap, which the barrier for electrons subtracts, is unchecked, as are the density, the permittivity and the bonds.", "properties": {}}, "caveats": ["The potential feels no long-range field, and it sets where the ions near the interface end up, and so the interface's dipole. Melting eight pairs again in r²SCAN moved their mean barriers by up to 0.7 eV, and the standard errors leave that out.", "A stack has a gap if r²SCAN gives it over 0.3 eV at its one k-point. The others are averaged in, and the mean is unsound if they are the majority.", "By our own rule, a cell is partly crystallised if its cations' strongest Bragg peak is over half a perfect crystal's. Glassy ones have 0.15 to 0.4 of it, and some lie between.", "The hybrid's gaps of these glasses can miss those of real films by about 2 eV either way. Silica's is 9.9 eV against a measured 8.9 (Afanas'ev and Stesmans, 2000)."], "against_photoemission": "This very pair wasn't compared. In the check's Y₂O₃ on Si, the insulator's conduction edge over the channel's valence edge is 0.13 eV below the median of 2 series of measurements (whose values span 0.4 eV), and the barrier for holes is 0.14 eV below the median of 2 series of measurements (whose values span 0.8 eV). Nitrogen moves the valence edge, and this design may miss by another amount.", "this_stack": {"electron_barrier_ev": 1.912, "hole_barrier_ev": 1.812, "r2scan_gap_at_one_k_point_ev": 0.404}, "mean_of_all_stacks": {"electron_barrier_ev": 1.477, "hole_barrier_ev": 2.247, "percent_with_a_gap": 100.0}, "partly_crystallised": false, "strongest_bragg_peak_of_the_cations": 0.284, "mean_atom_of_the_channel_faces": {"bonds_to_insulator_anions": 1.875, "bonds_to_insulator_cations": 0.0, "bonds_along_the_face": 0.125, "share_with_under_four_bonds": 0.0}, "largest_force_left_ev_angstrom": 0.11, "quench_ps": 13.8, "structure_from_learned_potential": {"lattice_angstrom": [[10.88, 0.0, 0.0], [0.0, 10.88, 0.0], [0.0, 0.0, 30.943]], "sites_fractional": [["Si", 0.0375, 0.0131, 0.4413], ["Si", 0.2352, 0.2385, 0.437], ["Si", 0.953, 0.4661, 0.4379], ["Si", 0.271, 0.7778, 0.4431], ["Si", 0.4792, 0.9771, 0.4422], ["Si", 0.7816, 0.299, 0.4437], ["Si", 0.5313, 0.5289, 0.4393], ["Si", 0.7441, 0.7333, 0.44], ["Si", 0.1176, 0.3777, 0.3965], ["Si", 0.3803, 0.1256, 0.3955], ["Si", 0.1353, 0.8765, 0.3932], ["Si", 0.3765, 0.6313, 0.3984], ["Si", 0.6315, 0.3797, 0.395], ["Si", 0.8781, 0.1293, 0.4027], ["Si", 0.6283, 0.8768, 0.398], ["Si", 0.8757, 0.624, 0.3932], ["Si", 0.9977, 0.2475, 0.3528], ["Si", 0.2547, 0.0045, 0.3503], ["Si", 0.0036, 0.7519, 0.3516], ["Si", 0.2509, 0.5027, 0.3541], ["Si", 0.5036, 0.2527, 0.3522], ["Si", 0.7537, 0.0048, 0.355], ["Si", 0.5026, 0.7521, 0.3527], ["Si", 0.7508, 0.5023, 0.3495], ["Si", 0.125, 0.125, 0.3077], ["Si", 0.375, 0.375, 0.3077], ["Si", 0.125, 0.625, 0.3077], ["Si", 0.375, 0.875, 0.3077], ["Si", 0.625, 0.125, 0.3077], ["Si", 0.875, 0.375, 0.3077], ["Si", 0.625, 0.625, 0.3077], ["Si", 0.875, 0.875, 0.3077], ["Si", 0.0, 0.0, 0.2637], ["Si", 0.25, 0.25, 0.2637], ["Si", 0.0, 0.5, 0.2637], ["Si", 0.25, 0.75, 0.2637], ["Si", 0.5, 0.0, 0.2637], ["Si", 0.75, 0.25, 0.2637], ["Si", 0.5, 0.5, 0.2637], ["Si", 0.75, 0.75, 0.2637], ["Si", 0.125, 0.375, 0.2198], ["Si", 0.375, 0.125, 0.2198], ["Si", 0.125, 0.875, 0.2198], ["Si", 0.375, 0.625, 0.2198], ["Si", 0.625, 0.375, 0.2198], ["Si", 0.875, 0.125, 0.2198], ["Si", 0.625, 0.875, 0.2198], ["Si", 0.875, 0.625, 0.2198], ["Si", 0.0, 0.25, 0.1758], ["Si", 0.25, 0.0, 0.1758], ["Si", 0.0, 0.75, 0.1758], ["Si", 0.25, 0.5, 0.1758], ["Si", 0.5, 0.25, 0.1758], ["Si", 0.75, 0.0, 0.1758], ["Si", 0.5, 0.75, 0.1758], ["Si", 0.75, 0.5, 0.1758], ["Si", 0.125, 0.125, 0.1319], ["Si", 0.375, 0.375, 0.1319], ["Si", 0.125, 0.625, 0.1319], ["Si", 0.375, 0.875, 0.1319], ["Si", 0.625, 0.125, 0.1319], ["Si", 0.875, 0.375, 0.1319], ["Si", 0.625, 0.625, 0.1319], ["Si", 0.875, 0.875, 0.1319], ["Si", 0.0074, 0.9974, 0.0838], ["Si", 0.2519, 0.2446, 0.0848], ["Si", 0.9937, 0.5004, 0.0851], ["Si", 0.2518, 0.7467, 0.087], ["Si", 0.4925, 0.0043, 0.0906], ["Si", 0.7548, 0.2535, 0.0859], ["Si", 0.4987, 0.4956, 0.0873], ["Si", 0.7551, 0.7465, 0.0877], ["Si", 0.1182, 0.3681, 0.0429], ["Si", 0.3794, 0.1125, 0.0382], ["Si", 0.1419, 0.8685, 0.0372], ["Si", 0.3683, 0.6131, 0.0429], ["Si", 0.6256, 0.3791, 0.0411], ["Si", 0.8834, 0.1299, 0.0408], ["Si", 0.6179, 0.8757, 0.0525], ["Si", 0.8697, 0.6262, 0.0364], ["Si", 0.0083, 0.2494, 0.9904], ["Si", 0.3062, 0.9475, 0.9887], ["Si", 0.0309, 0.7245, 0.9949], ["Si", 0.2242, 0.5017, 0.9977], ["Si", 0.5357, 0.2181, 0.9999], ["Si", 0.7288, 0.0107, 0.0102], ["Si", 0.5029, 0.7464, 0.0081], ["Si", 0.7006, 0.5375, 0.9922], ["N", 0.741, 0.9216, 0.8044], ["Y", 0.2579, 0.9331, 0.8006], ["Zr", 0.7079, 0.76, 0.5831], ["O", 0.8309, 0.2766, 0.5929], ["Y", 0.8097, 0.7065, 0.8177], ["O", 0.5879, 0.8005, 0.7239], ["O", 0.3131, 0.577, 0.559], ["O", 0.901, 0.7669, 0.6614], ["O", 0.0978, 0.2294, 0.6821], ["O", 0.1778, 0.7118, 0.4762], ["O", 0.5595, 0.5266, 0.6136], ["O", 0.0438, 0.4535, 0.5772], ["O", 0.5938, 0.2481, 0.6355], ["Y", 0.5489, 0.2342, 0.7075], ["Y", 0.4775, 0.7691, 0.8728], ["Zr", 0.5331, 0.6272, 0.6661], ["Y", 0.1785, 0.0559, 0.5289], ["O", 0.5518, 0.1005, 0.7605], ["Y", 0.4641, 0.2056, 0.8164], ["Zr", 0.722, 0.0352, 0.8576], ["N", 0.8795, 0.9856, 0.8917], ["Y", 0.2832, 0.2205, 0.9303], ["O", 0.8057, 0.6012, 0.581], ["O", 0.2675, 0.424, 0.955], ["O", 0.4961, 0.4768, 0.487], ["O", 0.9264, 0.4536, 0.6669], ["O", 0.7251, 0.4776, 0.9447], ["Y", 0.12, 0.8907, 0.899], ["O", 0.0314, 0.9438, 0.488], ["O", 0.4476, 0.3558, 0.5575], ["Y", 0.9792, 0.5968, 0.621], ["Y", 0.2562, 0.7346, 0.7067], ["Y", 0.2183, 0.0514, 0.6997], ["O", 0.6042, 0.6567, 0.9821], ["O", 0.637, 0.6309, 0.4491], ["O", 0.1128, 0.0245, 0.8491], ["O", 0.5423, 0.0432, 0.4846], ["O", 0.9911, 0.5624, 0.7942], ["O", 0.1428, 0.1232, 0.4529], ["Y", 0.7319, 0.3981, 0.6403], ["Y", 0.9287, 0.5056, 0.9117], ["Y", 0.5007, 0.9288, 0.6655], ["N", 0.6507, 0.2272, 0.854], ["O", 0.6863, 0.998, 0.6791], ["O", 0.0984, 0.1641, 0.9597], ["Y", 0.8812, 0.4974, 0.7348], ["Zr", 0.3326, 0.4262, 0.757], ["Y", 0.2191, 0.3897, 0.5468], ["O", 0.992, 0.8069, 0.8272], ["O", 0.2605, 0.7931, 0.8595], ["O", 0.782, 0.9052, 0.979], ["O", 0.1022, 0.5797, 0.8814], ["O", 0.3531, 0.919, 0.7345], ["N", 0.915, 0.3655, 0.8603], ["O", 0.3693, 0.1221, 0.5392], ["O", 0.8121, 0.9124, 0.5834], ["Zr", 0.7934, 0.3159, 0.8173], ["Zr", 0.4647, 0.9326, 0.5402], ["O", 0.1546, 0.4502, 0.7339], ["O", 0.8766, 0.1346, 0.8217], ["Y", 0.5924, 0.5837, 0.763], ["O", 0.6495, 0.7614, 0.6455], ["O", 0.233, 0.3086, 0.612], ["O", 0.1785, 0.5874, 0.6526], ["O", 0.3574, 0.3591, 0.6937], ["Zr", 0.1895, 0.4004, 0.6716], ["O", 0.9316, 0.3166, 0.7662], ["Y", 0.5733, 0.3825, 0.903], ["Zr", 0.9597, 0.9794, 0.8001], ["Zr", 0.566, 0.9164, 0.7769], ["Y", 0.0045, 0.7335, 0.5077], ["O", 0.2928, 0.888, 0.5551], ["O", 0.9771, 0.5193, 0.4871], ["O", 0.8925, 0.966, 0.7353], ["N", 0.7266, 0.291, 0.494], ["O", 0.9946, 0.7827, 0.9473], ["O", 0.4496, 0.9731, 0.8272], ["Y", 0.9862, 0.1907, 0.8928], ["Zr", 0.7821, 0.8379, 0.7037], ["O", 0.2819, 0.2677, 0.7856], ["Zr", 0.4892, 0.5534, 0.551], ["O", 0.6382, 0.1126, 0.9859], ["O", 0.2513, 0.5128, 0.8132], ["O", 0.3948, 0.7505, 0.6512], ["O", 0.6632, 0.527, 0.6975], ["Y", 0.9964, 0.9128, 0.6222], ["N", 0.5394, 0.9999, 0.5951], ["O", 0.643, 0.884, 0.8932], ["O", 0.5116, 0.3716, 0.7693], ["O", 0.2981, 0.3025, 0.4787], ["O", 0.4829, 0.2695, 0.9542], ["O", 0.1119, 0.0518, 0.5926], ["O", 0.5681, 0.7309, 0.8122], ["O", 0.4684, 0.5691, 0.8886], ["Y", 0.5016, 0.2562, 0.5007], ["O", 0.4152, 0.5938, 0.7243], ["O", 0.8184, 0.7681, 0.4828], ["O", 0.8227, 0.6713, 0.8877], ["O", 0.1575, 0.2914, 0.8786], ["O", 0.1936, 0.7581, 0.772], ["O", 0.8004, 0.6912, 0.7462], ["O", 0.1699, 0.8805, 0.6645], ["Y", 0.0308, 0.2239, 0.6099], ["O", 0.9134, 0.0868, 0.6469], ["Zr", 0.8098, 0.8363, 0.9213], ["Y", 0.7264, 0.0875, 0.6145], ["Y", 0.0916, 0.3621, 0.809], ["O", 0.7485, 0.2812, 0.7024], ["O", 0.9412, 0.3299, 0.9527], ["Y", 0.2551, 0.7382, 0.5973], ["Zr", 0.1218, 0.6614, 0.8209], ["O", 0.0682, 0.2441, 0.5352], ["O", 0.1098, 0.0328, 0.7619], ["O", 0.0577, 0.7517, 0.5775], ["O", 0.4132, 0.8381, 0.9771], ["O", 0.4001, 0.3108, 0.8761], ["O", 0.1215, 0.6062, 0.9808], ["Y", 0.2851, 0.4846, 0.8849], ["Y", 0.9087, 0.1653, 0.7127], ["N", 0.5461, 0.7396, 0.5482], ["Y", 0.4171, 0.1946, 0.6059], ["Y", 0.8981, 0.367, 0.5331], ["O", 0.2676, 0.9939, 0.9398], ["N", 0.3723, 0.8813, 0.4628], ["O", 0.7433, 0.4908, 0.7958], ["O", 0.3974, 0.1063, 0.6719]]}, "structure_after_r2scan": {"lattice_angstrom": [[10.88, 0.0, 0.0], [0.0, 10.88, 0.0], [0.0, 0.0, 30.943]], "sites_fractional": [["Si", 0.0361, 0.0141, 0.4426], ["Si", 0.2317, 0.2395, 0.4384], ["Si", 0.9508, 0.4666, 0.4398], ["Si", 0.2688, 0.778, 0.4443], ["Si", 0.4779, 0.9791, 0.4442], ["Si", 0.7778, 0.3041, 0.4457], ["Si", 0.5285, 0.5316, 0.4408], ["Si", 0.7419, 0.7336, 0.4408], ["Si", 0.1151, 0.3793, 0.3978], ["Si", 0.3789, 0.1277, 0.3969], ["Si", 0.1318, 0.8774, 0.3929], ["Si", 0.3746, 0.6314, 0.3976], ["Si", 0.6275, 0.3806, 0.3951], ["Si", 0.8748, 0.1301, 0.4027], ["Si", 0.6269, 0.879, 0.3992], ["Si", 0.8747, 0.6238, 0.3942], ["Si", 0.9976, 0.2478, 0.3536], ["Si", 0.2552, 0.0047, 0.3514], ["Si", 0.002, 0.7505, 0.3519], ["Si", 0.2491, 0.5012, 0.3542], ["Si", 0.5021, 0.2519, 0.3525], ["Si", 0.7527, 0.0038, 0.3551], ["Si", 0.503, 0.7533, 0.3535], ["Si", 0.7503, 0.502, 0.3504], ["Si", 0.125, 0.125, 0.3077], ["Si", 0.375, 0.375, 0.3077], ["Si", 0.125, 0.625, 0.3077], ["Si", 0.375, 0.875, 0.3077], ["Si", 0.625, 0.125, 0.3077], ["Si", 0.875, 0.375, 0.3077], ["Si", 0.625, 0.625, 0.3077], ["Si", 0.875, 0.875, 0.3077], ["Si", 0.0, 0.0, 0.2637], ["Si", 0.25, 0.25, 0.2637], ["Si", 0.0, 0.5, 0.2637], ["Si", 0.25, 0.75, 0.2637], ["Si", 0.5, 0.0, 0.2637], ["Si", 0.75, 0.25, 0.2637], ["Si", 0.5, 0.5, 0.2637], ["Si", 0.75, 0.75, 0.2637], ["Si", 0.125, 0.375, 0.2198], ["Si", 0.375, 0.125, 0.2198], ["Si", 0.125, 0.875, 0.2198], ["Si", 0.375, 0.625, 0.2198], ["Si", 0.625, 0.375, 0.2198], ["Si", 0.875, 0.125, 0.2198], ["Si", 0.625, 0.875, 0.2198], ["Si", 0.875, 0.625, 0.2198], ["Si", 0.0, 0.25, 0.1758], ["Si", 0.25, 0.0, 0.1758], ["Si", 0.0, 0.75, 0.1758], ["Si", 0.25, 0.5, 0.1758], ["Si", 0.5, 0.25, 0.1758], ["Si", 0.75, 0.0, 0.1758], ["Si", 0.5, 0.75, 0.1758], ["Si", 0.75, 0.5, 0.1758], ["Si", 0.125, 0.125, 0.1319], ["Si", 0.375, 0.375, 0.1319], ["Si", 0.125, 0.625, 0.1319], ["Si", 0.375, 0.875, 0.1319], ["Si", 0.625, 0.125, 0.1319], ["Si", 0.875, 0.375, 0.1319], ["Si", 0.625, 0.625, 0.1319], ["Si", 0.875, 0.875, 0.1319], ["Si", 0.0069, 0.9985, 0.0845], ["Si", 0.2515, 0.2447, 0.0855], ["Si", 0.9931, 0.5013, 0.0859], ["Si", 0.251, 0.7471, 0.0876], ["Si", 0.4911, 0.0054, 0.0914], ["Si", 0.7548, 0.2537, 0.0864], ["Si", 0.4985, 0.4956, 0.0879], ["Si", 0.7544, 0.747, 0.0885], ["Si", 0.1181, 0.369, 0.0446], ["Si", 0.3769, 0.1134, 0.0391], ["Si", 0.1392, 0.8697, 0.0383], ["Si", 0.3671, 0.6128, 0.0441], ["Si", 0.6249, 0.3786, 0.0419], ["Si", 0.8839, 0.1315, 0.0417], ["Si", 0.6164, 0.8762, 0.0545], ["Si", 0.8683, 0.627, 0.0374], ["Si", 0.0078, 0.254, 0.9924], ["Si", 0.3013, 0.9492, 0.9904], ["Si", 0.0294, 0.7244, 0.9968], ["Si", 0.2231, 0.5021, 0.9994], ["Si", 0.5344, 0.2172, 0.0013], ["Si", 0.7289, 0.0101, 0.0128], ["Si", 0.5003, 0.7484, 0.0106], ["Si", 0.6992, 0.5391, 0.9942], ["N", 0.7428, 0.9289, 0.8121], ["Y", 0.2499, 0.9411, 0.8004], ["Zr", 0.6973, 0.7544, 0.5887], ["O", 0.8242, 0.2773, 0.5943], ["Y", 0.8064, 0.7071, 0.8205], ["O", 0.5817, 0.8171, 0.7296], ["O", 0.3029, 0.5787, 0.5616], ["O", 0.8926, 0.7682, 0.6629], ["O", 0.0875, 0.2341, 0.6832], ["O", 0.1774, 0.7113, 0.4773], ["O", 0.5453, 0.5265, 0.615], ["O", 0.0355, 0.4508, 0.5806], ["O", 0.5876, 0.2517, 0.6369], ["Y", 0.5441, 0.2436, 0.7089], ["Y", 0.4697, 0.7755, 0.8753], ["Zr", 0.5165, 0.6226, 0.6679], ["Y", 0.1746, 0.0585, 0.5308], ["O", 0.553, 0.107, 0.7617], ["Y", 0.4606, 0.2125, 0.8176], ["Zr", 0.7218, 0.0438, 0.8645], ["N", 0.8777, 0.9905, 0.8984], ["Y", 0.2826, 0.2225, 0.9307], ["O", 0.7905, 0.5913, 0.5876], ["O", 0.2671, 0.4263, 0.9566], ["O", 0.4885, 0.4796, 0.4878], ["O", 0.9139, 0.4599, 0.6692], ["O", 0.7218, 0.4819, 0.9465], ["Y", 0.1107, 0.8899, 0.8989], ["O", 0.0287, 0.9445, 0.4891], ["O", 0.4387, 0.3583, 0.5585], ["Y", 0.9723, 0.5981, 0.6231], ["Y", 0.2434, 0.7398, 0.7082], ["Y", 0.2055, 0.053, 0.6984], ["O", 0.6026, 0.6585, 0.9854], ["O", 0.6342, 0.6323, 0.4512], ["O", 0.1051, 0.0288, 0.8505], ["O", 0.5386, 0.0435, 0.4872], ["O", 0.9828, 0.5676, 0.795], ["O", 0.1412, 0.1225, 0.454], ["Y", 0.7246, 0.4044, 0.6398], ["Y", 0.9277, 0.5122, 0.9142], ["Y", 0.4901, 0.9327, 0.671], ["N", 0.647, 0.2333, 0.8577], ["O", 0.6801, 0.9982, 0.6794], ["O", 0.0993, 0.1709, 0.9618], ["Y", 0.8639, 0.4971, 0.7361], ["Zr", 0.3276, 0.4314, 0.7578], ["Y", 0.2113, 0.3904, 0.5485], ["O", 0.9879, 0.8123, 0.8304], ["O", 0.2568, 0.7993, 0.8599], ["O", 0.7855, 0.9008, 0.9841], ["O", 0.0996, 0.5891, 0.8834], ["O", 0.3334, 0.9249, 0.7327], ["N", 0.9129, 0.3723, 0.8631], ["O", 0.3636, 0.125, 0.5409], ["O", 0.7988, 0.9075, 0.5866], ["Zr", 0.7893, 0.3218, 0.8211], ["Zr", 0.4612, 0.9351, 0.5437], ["O", 0.1477, 0.4454, 0.7358], ["O", 0.8751, 0.1405, 0.8282], ["Y", 0.5849, 0.5957, 0.7658], ["O", 0.6367, 0.758, 0.6509], ["O", 0.2262, 0.3085, 0.6137], ["O", 0.1692, 0.5894, 0.6552], ["O", 0.3543, 0.3716, 0.6938], ["Zr", 0.1828, 0.4028, 0.6727], ["O", 0.9197, 0.3182, 0.7685], ["Y", 0.5689, 0.3885, 0.9048], ["Zr", 0.95, 0.9847, 0.8028], ["Zr", 0.5721, 0.9277, 0.7825], ["Y", 0.0025, 0.7348, 0.5081], ["O", 0.2873, 0.8909, 0.5564], ["O", 0.9751, 0.52, 0.4892], ["O", 0.875, 0.9685, 0.7387], ["N", 0.7185, 0.2964, 0.4956], ["O", 0.9913, 0.7797, 0.9493], ["O", 0.4424, 0.9835, 0.8281], ["Y", 0.9863, 0.1963, 0.8942], ["Zr", 0.7727, 0.8401, 0.7049], ["O", 0.2781, 0.272, 0.7876], ["Zr", 0.4778, 0.5548, 0.5523], ["O", 0.6375, 0.1111, 0.9884], ["O", 0.2436, 0.5165, 0.814], ["O", 0.3854, 0.7544, 0.6541], ["O", 0.6481, 0.5265, 0.6999], ["Y", 0.9854, 0.913, 0.622], ["N", 0.5274, 0.004, 0.5988], ["O", 0.6373, 0.8931, 0.8987], ["O", 0.5044, 0.377, 0.7713], ["O", 0.2909, 0.3026, 0.4808], ["O", 0.4816, 0.2677, 0.9554], ["O", 0.1049, 0.053, 0.5941], ["O", 0.5666, 0.7402, 0.8162], ["O", 0.4606, 0.5762, 0.8911], ["Y", 0.4937, 0.2573, 0.502], ["O", 0.4053, 0.6022, 0.7281], ["O", 0.8174, 0.7678, 0.4834], ["O", 0.8185, 0.6751, 0.8904], ["O", 0.1561, 0.2977, 0.8799], ["O", 0.1857, 0.7645, 0.7738], ["O", 0.7851, 0.693, 0.7486], ["O", 0.1577, 0.8792, 0.6636], ["Y", 0.0233, 0.2253, 0.6114], ["O", 0.9069, 0.0862, 0.6485], ["Zr", 0.8037, 0.8379, 0.9249], ["Y", 0.7174, 0.0888, 0.6164], ["Y", 0.0872, 0.3632, 0.8075], ["O", 0.7435, 0.2865, 0.7031], ["O", 0.9385, 0.3362, 0.9559], ["Y", 0.2476, 0.7437, 0.5994], ["Zr", 0.1156, 0.6648, 0.8218], ["O", 0.0618, 0.2452, 0.5364], ["O", 0.0955, 0.0395, 0.7621], ["O", 0.0491, 0.7513, 0.5781], ["O", 0.4097, 0.8407, 0.9804], ["O", 0.3978, 0.3165, 0.8777], ["O", 0.12, 0.6062, 0.9833], ["Y", 0.2792, 0.4875, 0.8853], ["Y", 0.8998, 0.1667, 0.714], ["N", 0.5381, 0.7413, 0.5525], ["Y", 0.4109, 0.1971, 0.608], ["Y", 0.8921, 0.3679, 0.5348], ["O", 0.2619, 0.9929, 0.9415], ["N", 0.3691, 0.8825, 0.4625], ["O", 0.7322, 0.4965, 0.8003], ["O", 0.3884, 0.1133, 0.6743]]}, "definitions": "The barrier for holes is the channel's valence edge less the insulator's, and that for electrons is the insulator's conduction edge less the channel's. By our own rule, the glass's valence edge passes over one filled level for every 20 anions, which in oxides usually puts it 0.2 to 0.7 eV under the highest, and with nitrogen can put it further. Its conduction edge passes over up to as many empty levels that are spread over fewer than ten atoms.", "run_times": ["r²SCAN and HSE06 on the channel's crystal in our DFT code (8 atoms): 26 s on 16 vCPUs (Intel Xeon).", "melt, quench and vibrations of the glass with PET-MAD, 6 runs (103 atoms): 880 to 2,681 s each on 4 vCPUs (AMD EPYC, Intel Xeon).", "r²SCAN relaxation of the glass in our DFT code, 6 runs (103 atoms): 172 to 468 s each on 16 vCPUs (AMD EPYC, Intel Xeon).", "levels of the glass in our DFT code, once with HSE06 and twice with dielectric-dependent PBE0, 6 runs (103 atoms): 331 to 553 s each on 16 vCPUs (AMD EPYC, Intel Xeon).", "melt and quench of the insulator on the channel with PET-MAD, 10 runs (214 atoms): 528 to 1,082 s each on 16 vCPUs (AMD EPYC, Intel Xeon).", "r²SCAN relaxation of the stack in our DFT code, 10 runs (214 atoms): 134 to 259 s each on 16 vCPUs (AMD EPYC, Intel Xeon)."]}